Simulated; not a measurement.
{"formula": "Li2BaMnV2O8", "space_group": "P-3", "property": "refractive index and optical absorption", "method": {"name": "r²SCAN+U by independent particles, moved to HSE06's gap, without excitons, local fields, phonons or spin–orbit coupling", "program": "dft", "known_error": "We have no test on magnets, and in our tests on 54 other crystals with direct gaps over 1.2 eV, it missed the refractive index measured below the gap by 3% on average."}, "notes": ["In a magnet one shift for all transitions is crude, and those within an ion's own shell, which colour many such crystals, are missing.", "The onsets share the error of HSE06's gap. In our tests on 44 magnetic insulators of 3d metals, HSE06 missed the measured gap, mostly an edge of absorption, by 0.7 eV on average, and was usually too wide.", "The remaining notes are on the crystal's structure and ground state.", "In our tests on oxides of divalent Mn or Ni, the gap in r²SCAN with a U was mostly too narrow, by up to 1.8 eV.", "r²SCAN+U can choose the wrong magnetic order, or give one to a crystal that really has none."], "caution": "Some of these results are doubtful; see the notes after them.", "values": {"refractive_index_at_long_wavelengths": 2.02, "electronic_permittivity": 4.08, "refractive_index_at_589_nm": 2.09, "refractive_index_at_589_nm_by_polarisation": {"across c": 2.09, "along c": 2.08}, "birefringence_at_long_wavelengths": 0.008, "birefringence_at_589_nm": 0.015, "abbe_number": 20, "onset_of_direct_absorption_at_1_per_μm_eV": 3.74, "onset_above_band_gap_eV": 0.0, "onset_of_direct_absorption_at_10_per_μm_eV": 3.85, "direct_absorption_at_589_nm_per_μm": 0, "efficiency_of_an_ideal_solar_cell_0.5_μm_thick_by_direct_absorption_percent": 0.4}, "structure": {"cell": {"a": 5.264, "c": 7.277}, "sites": [["Li", "2d", "1/3", "2/3", 0.261], ["Ba", "1a", 0, 0, 0], ["Mn", "1b", 0, 0, 0.5], ["V", "2d", "1/3", "2/3", 0.7528], ["O", "2d", "1/3", "2/3", 0.9855], ["O", "6g", 0.0353, 0.3397, 0.6847]], "relaxed_in": "r²SCAN+U (U = 1.7 eV on Mn and 1 eV on V)", "starting_structure": "a measured one from the Crystallography Open Database"}, "ground_state": {"method": "r²SCAN+U", "program": "dft", "energy_above_hull_meV_per_atom": 0, "magnetic_order": "antiferromagnetic", "kind_of_order_is_decided_in_this_method": false}, "notes_on_the_results": {"notes": ["Every transition is moved up by 1.02 eV, which makes the least direct gap 3.73 eV, as in HSE06. That is also its band gap.", "The transition across r²SCAN+U's least direct gap is weak: its Kane energy 2|p|²/m is 0.22 eV, as a mean over polarisations (0.32 across c and 0.01 along c). The first transition at that point whose mean Kane energy is 1 eV or more lies 1.74 eV higher.", "Some polarisation reaches 1 per μm at 3.73 eV, and at 3.83 eV all of them do, a spread of 0.09 eV. By axis, it is first reached at 3.73 eV across c and 3.82 eV along c.", "Up to 11 eV, the mean ε₂, smoothed, has peaks of 3.3 at 4.0 eV, 4.6 at 5.8 eV, 4.9 at 7.0 eV and 5.9 at 9.2 eV.", "The order of its spins splits polarisations that the given structure makes alike, so the spread of the onsets is unsure, and the birefringence may owe something to that order.", "The remaining notes are on the crystal's structure and ground state.", "The magnetic order is undecided, since the lowest states are too close to rank with confidence.", "The gap depends on the order: in r²SCAN+U and on the same k-points, another state, with a net moment of 5.0 μB per formula unit, has a gap that is 0.14 eV narrower."]}, "run_times": {"this_property": ["HSE06 single point with band energies (28 atoms, 24 k-points, bands at 5 k-points, spin-polarised): 62 s on 16 vCPUs (AMD EPYC).", "r²SCAN+U single point with independent-particle optics, 2 runs (28 atoms, 144 k-points, spin-polarised): 55 s (1 k-point for the optics, 83 empty bands) and 21 min (118 empty bands) on 16 vCPUs (AMD EPYC).", "Together these used 6.1 vCPU-hours."]}}